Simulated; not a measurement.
{"formula": "Mg2RhAl3", "space_group": "P6_3/mmc", "property": "relaxed structure and formation energy", "method": {"name": "r²SCAN", "program": "dft", "known_error": "On alloys and other crystals with few anions or none in our tests, it missed measured formation enthalpies by 0.05 eV per atom and volumes by 1.5% on average. Its competing phases and elements may have used any of our builds. Put on one zero, their energies agreed within 0.13 meV per atom in nine of ten, but about one magnetic run in fifty ended in another state."}, "notes": ["A learned potential took the relaxation's first steps, and DFT finished it. No distortion of lower symmetry was looked for, except any that an order of spins or orbitals brings, so the crystal may be unstable against one.", "The hull is built from a list of measured and predicted phases of these elements, in the same method. Most of those were relaxed by a learned potential and then loosely by DFT, which in a few left the potential's cell as it was.", "In our tests the cohesive energies of 22 transition metals missed by 0.4 eV per atom on average, and a compound carries its elements' errors in proportion.", "The states at the Fermi level are averaged over about 0.1 eV.", "The formation energy is relative to hcp Mg, fcc Rh and fcc Al."], "caution": "Some of these results are doubtful; see the notes after them.", "values": {"formation_energy_eV_per_atom": -0.465, "energy_above_hull_meV_per_atom": 3, "cohesive_energy_eV_per_atom": 3.74, "band_gap_eV": 0.0, "states_at_fermi_level_per_eV_per_atom": 0.39, "unenhanced_sommerfeld_coefficient_mJ_per_K2_per_mol_of_atoms": 0.92, "density_g_per_cm3": 3.86, "volume_Å3_per_atom": 16.68, "magnetic_order": "none", "dimensions_of_bonding": 3, "is_polar": false, "nearest_neighbours_Å": {"Rh–Al": 2.58, "Mg–Al": 3.0}, "neighbours": {"Mg": "9 Al (3 at 3.00 and 6 at 3.08 Å), 3 Rh at 3.06 Å and 4 Mg (3 at 3.17 and 1 at 3.25 Å)", "Rh": "6 Al at 2.58 Å and 6 Mg at 3.06 Å [icosahedron]", "Al": "2 Rh at 2.58 Å, 4 Al (2 at 2.60 and 2 at 2.64 Å) and 6 Mg (2 at 3.00 and 4 at 3.08 Å) [icosahedron]"}, "lowest_mixture_of_other_formulas": [{"formula": "Rh2Al5", "space_group": "P6_3/mmc", "share_of_atoms": 0.583, "formation_energy_eV_per_atom": -0.797, "structure_is_from": "the Materials Project"}, {"formula": "Mg3Al2", "space_group": "P4_132", "share_of_atoms": 0.208, "formation_energy_eV_per_atom": -0.018, "structure_is_from": "OQMD"}, {"formula": "Mg", "share_of_atoms": 0.208}], "energy_above_that_mixture_meV_per_atom": 3}, "structure": {"cell": {"a": 5.241, "c": 8.413}, "sites": [["Mg", "4f", "1/3", "2/3", 0.0566], ["Rh", "2a", 0, 0, 0], ["Al", "6h", 0.8349, 0.6698, 0.25]], "relaxed_in": "r²SCAN", "before_relaxation": {"source": "a guess, made by putting other elements into another crystal's structure, and relaxing or resizing it with learned potentials", "space_group": "P6_3/mmc", "cell": {"a": 5.242, "c": 8.455}, "sites": [["Mg", "4f", "1/3", "2/3", 0.0532], ["Rh", "2a", 0, 0, 0], ["Al", "6h", 0.8352, 0.6704, 0.25]]}}, "notes_on_the_results": {"notes": ["Learned potentials relaxed some other structures of this formula and put them higher, and DFT didn't calculate them, so one may still be lower. The nearest is in space group R-3m, and is estimated to lie about 15 meV per atom higher.", "The relaxed crystal is itself among the listed phases, one built by analogy with a form of Mg₂RhGa₃.", "No lower state came from starting with parallel or opposed spins."]}, "run_times": {"relaxation_and_ground_state": ["The learned potential PET-MAD, first guess at the structure, which DFT may not use (12 atoms): 11 s on 4 vCPUs (AMD EPYC).", "r²SCAN single point, 8 runs (12 atoms): from 6 s (240 k-points, light settings) to 18 s (75 k-points, spin-polarised) on 4 vCPUs (Intel Xeon), summing to 81 s.", "r²SCAN single point, 3 runs (24 atoms, spin-polarised, light settings): from 6 s to 19 s (both of those: 120 k-points) on 16 vCPUs, summing to 33 s.", "r²SCAN relaxation (12 atoms, 245 k-points, 5 steps): 7 s on 16 vCPUs (Intel Xeon).", "r²SCAN single point with band energies (12 atoms, 320 k-points, bands at 125 k-points): 13 s on 16 vCPUs (Intel Xeon).", "Together these used 20 vCPU-minutes."]}}